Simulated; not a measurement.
{"formula": "V6O13", "space_group": "Fmmm", "property": "vacancy", "of": {"defect": "V vacancy", "charge": 0}, "method": {"name": "r²SCAN+U (U = 1 eV on V) supercell, relaxed in a fixed cell", "program": "dft", "known_error": ""}, "notes": ["An element's sites are numbered in the order in which the structure lists them.", "The remaining notes are on the crystal's structure and ground state.", "A real form can lie above another if it is made at high pressure or temperature. DFT can also misrank two forms, as r²SCAN puts rutile above anatase, and hcp Co above bcc.", "r²SCAN+U can choose the wrong magnetic order, or give one to a crystal that really has none.", "A U can give moments to a compound with one d electron that really has none, as it does the metal SrVO₃, and VO₂, whose ions really pair."], "caution": "The crystal's structure or ground state is in some doubt; see the notes after the results.", "structure": {"cell": {"a": 3.68, "b": 11.823, "c": 19.859}, "sites": [["V", "8h", 0, 0.1484, 0], ["V", "16m", 0, 0.1472, 0.1819], ["O", "4a", 0, 0, 0], ["O", "8h", 0, 0.3209, 0], ["O", "8i", 0, 0, 0.1972], ["O", "16m", 0, 0.1517, 0.0993], ["O", "16m", 0, 0.1769, 0.2983]], "relaxed_in": "r²SCAN+U (U = 1 eV on V)", "starting_structure": "a calculated one from the Materials Project"}, "values": {"formation_energy_with_its_atom_put_in_its_element_eV": null, "element_as": null, "change_of_net_moment_muB": null}, "ground_state": {"method": "r²SCAN+U", "program": "dft", "energy_above_hull_meV_per_atom": 14, "magnetic_order": "antiferromagnetic", "kind_of_order_is_decided_in_this_method": false}, "notes_on_the_results": {"notes": ["Its energy isn't settled. The crystal itself has a lower form, into which the defect lets it relax. With the atom put back, the supercell of 114 atoms relaxes to 4 meV per atom under the crystal, or 0.41 eV in all. There V has moved furthest, by 0.09 Å, and to within 0.1 Å the space group is Cm. In a metal, so small a gain may come from the sampling of k-points. It changes the moments of atoms over 5.0 Å away by up to 0.7 μB, so the supercell has left the crystal's magnetic state. In a supercell of 114 atoms that repeats every 8.1 Å, the calculation gave 6.25 eV for the vacancy on V2, against V's fitted energy. The vacancy is set against the supercell relaxed without it, which lies 0.41 eV under the undistorted crystal. The cell's net moment changed by 3.47 μB. A lone vacancy's energy in this crystal may be very different, so nothing here counts as a value. A learned potential (PET-OMat) finds the crystal itself ready to distort, as DFT does, so DFT started from the undistorted crystal. Other minima weren't looked for, and one may be lower.", "The remaining notes are on the crystal's structure and ground state.", "The crystal lies 14 meV per atom above another structure of this formula, a measured one (COD 1542187) in space group C2/m.", "The magnetic order is undecided, since the lowest states are too close to rank with confidence.", "The crystal comes out as a metal with its U, which suits insulators: a U favours moments, and an order of charges or orbitals that would open a gap can be missed."]}, "run_times": {"this_property": ["Choice of a supercell: 1 s on 16 vCPUs (AMD EPYC).", "The learned potential PET-OMat, relaxations of a supercell with a vacancy (113 atoms, 2 defect positions): 1.8 min on 16 vCPUs (Intel Xeon).", "r²SCAN+U relaxation in a fixed cell, 3 runs (16 k-points, spin-polarised): from 12 min (114 atoms, 14 steps) to 21 min (113 atoms, 27 steps) on 16 vCPUs (AMD EPYC), summing to 54 min.", "r²SCAN+U single point, 2 runs (38 atoms, spin-polarised): 21 s (48 k-points) and 94 s (441 k-points) on 16 vCPUs (AMD EPYC).", "r²SCAN+U single point, 2 runs (147 k-points, spin-polarised): 11 min (114 atoms) and 12 min (113 atoms) on 32 vCPUs (AMD EPYC).", "Together these used 27 vCPU-hours.", "Its runs, timed or not, include those on the perfect crystal, but not any shared ones behind its element's energy."]}}